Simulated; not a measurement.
{"formula": "Tl2TeBr6", "space_group": "P4/mnc", "property": "relaxed structure and ground state", "method": {"name": "PBE", "program": "dft", "in_general": "The crystal is relaxed with density functional theory in a plane-wave PAW code, using PBE, a GGA functional, with spin. DFT starts from a learned potential's guess (PET-MAD or PET-OMat) where that lies near the starting structure, and from the starting structure too where the guess goes far. A few collinear magnetic orders are tried wherever a moment survives, and the relaxation keeps the starting symmetry unless such an order lowers it. All this is at 0 K, for perfectly ordered crystals, without zero-point energy, spin–orbit coupling, a Hubbard U or long-range dispersion forces.", "caveats": ["Spin–orbit coupling, which is left out, may narrow this gap. In our tests on 202 insulators with thallium, pooled over methods from PBE and r²SCAN to hybrids and G₀W₀, it took 0.15 eV off the gap in the median, and up to 1.0."]}, "values": {"volume_Å3_per_atom": 36.19, "density_g_per_cm3": 5.18, "formation_energy_eV_per_atom": -0.625, "band_gap_eV": 2.2, "least_direct_gap_eV": 2.36, "magnetic_order": "none"}, "structure": {"cell": {"a": 7.589, "c": 11.313}, "sites": [["Tl", "4d", 0, 0.5, 0.25], ["Te", "2a", 0, 0, 0], ["Br", "4e", 0, 0, 0.2425], ["Br", "8h", 0.1913, 0.3059, 0]], "relaxed_in": "PBE", "starting_structure": "a measured one from the Crystallography Open Database", "before_relaxation": {"space_group": "P4/mnc", "cell": {"a": 7.468, "c": 10.682}, "sites": [["Tl", "4d", 0, 0.5, 0.25], ["Te", "2a", 0, 0, 0], ["Br", "4e", 0, 0, 0.255], ["Br", "8h", 0.2292, 0.2883, 0]]}}, "measured": ["Measured at an unlisted temperature: a = 7.468 Å and c = 10.682 Å (Journal of Alloys and Compounds 367, 115, 2004; COD 1533512). The relaxed volume is 9.4% larger. In the measured cell, the relaxed fractional coordinates put the farthest atom 0.31 Å from its measured place."], "notes_on_the_results": {"notes": ["Relaxed Tl₂TeBr₆: space group P4/mnc, 18 atoms in the primitive cell, 36.19 Å³ per atom, 5.18 g/cm³", "Neighbours: Tl has 8 Br (4 at 3.50 and 4 at 3.80 Å) [distorted TlBr₈ cube; 4 more Br at 4.34 Å]. Te has 6 Br at 2.74 Å [TeBr₆ octahedron]. Br1 has 1 Te at 2.74 Å and 4 Tl at 3.80 Å. Br2 has 1 Te at 2.74 Å and 2 Tl at 3.50 Å.", "DFT ends in this structure both from the starting structure and from a learned potential's guess.", "Formation energy: −0.625 eV per atom, from hcp Tl (space group P6_3/mmc), trigonal Te (space group P3_121) and solid Br₂ (space group Cmce).", "Magnetism: no moments survive from a start with parallel spins.", "Band gap (PBE): 2.20 eV, indirect, from a point near k = (0.08, 0, 0) to R. The least direct gap is 2.36 eV, at a point near k = (0.41, 0, 0.42). Spin–orbit coupling, which is left out, may narrow this gap. In our tests on 202 insulators with thallium, pooled over methods from PBE and r²SCAN to hybrids and G₀W₀, it took 0.15 eV off the gap in the median, and up to 1.0. Here k is in the reciprocal axes of the conventional cell."]}, "run_times": {"this_calculation": ["PBE single point, 2 runs (18 atoms, spin-polarised): 18 s (18 k-points) and 23 s (3×3×3 k-mesh) on 4 vCPUs (Intel Xeon).", "PBE relaxation, 3 runs (18 atoms, 18 k-points): from 18 s (2 steps) to 30 s (7 steps) on 4 vCPUs (Intel Xeon), summing to 68 s.", "PBE relaxation (18 atoms, 64 k-points, 2 steps): 11 s on 16 vCPUs (Intel Xeon).", "PBE single point with band energies, 5 runs (18 atoms, 18 k-points): from 22 s (bands at 10 k-points) to 44 s (bands at 29 k-points) on 4 vCPUs (Intel Xeon), summing to 2.4 min.", "Together these used 20 vCPU-minutes."]}}